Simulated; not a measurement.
{"kind": "the pinning of a ferroelectric domain wall by a point defect", "material": "GaN", "phase": "wurtzite (P6₃mc), whose non-polar parent has flat hexagonal layers. That phase is assumed, and needn't be the stable one, nor switch in practice", "condition": "on its own relaxed lattice", "wall": "180° wall on (21-30), an IDB* with a kink every 2½ cells, whose step moves those kinks", "defect": "Mg in place of Ga paired with O in place of N, neutral", "site": "at (0.333, 0.667, 0) and (−0.333, 0.333, 0) of the non-polar parent's cell", "method": "Plane-wave PAW DFT at 0 K, with no applied field and no zero-point energy, in our DFT code, whose builds are named with the runs below. The main method is r²SCAN+rVV10, on whose forces the structures were relaxed. The periodic cell has 216 sites and two walls, and is 28 Å long. Its vectors are held at the clean cell's, midway through a step. The defect repeats every 8.4 Å along the wall, one to 87 Å², and every energy is for that area. One wall was put at 8 places, 1.0 Å apart. At each, the defect began on its own site, wherever the switching had carried that, and its diffusion wasn't searched. Deep in a domain the defect lies 8.8 Å or more from either wall. Each time DFT relaxed it, the learned potential PET-MAD then relaxed 11 shaken copies, and DFT tried the lowest other forms that it found, and those from the wall's other places, if any. A wall's stated distance leaves out any slide or lean of under a fifth of a step. At its lowest place, the host's moves and any empty site count from a clean cell whose wall lies only about there, which can shift them by 0.1 Å or more. A climbing elastic band joins each place to the next. It began on the clean wall's path, and on another too where PET-MAD found a lower one from other orders of the moving rows. The values in r²SCAN, PBEsol, LDA and HSE06 are single points on the main method's structures, stretched to each one's own lattice, which tend to agree better than separate relaxations would. Our DFT code's energies are on a shifted 2×2×1 k-mesh, at a cutoff of 540 eV (510 in HSE06). Its search for lower electronic states was on for each of those points, which were closed shells, without spin.", "numerical_checks": "For 55 cases in AlN, GaN and ZnO, a cell of 1.5 or 2 times the area, with longer columns, changed 54 bindings by 0.012 eV on average (7% of their mean size, and 0.15 eV at most, though some under 0.04 eV rose by half or more), and one by 0.22 eV, or 46% (GaN's N vacancy with a charge of +3, which took another form in the wider cell). But the barrier through the defect, less the clean wall's, fell in 46 of the 47 that have one, on average by about 100% of its mean size, and in nine enough to change its sign. For three defects in PbTiO₃, at 2.25 times the area, those two changes were 27% and 87%. For six at HfO₂'s Pbca wall, at twice the area, they were 7% and 104%, and for a charged vacancy the second changed sign. At another of HfO₂'s (010) walls three bindings fell by 8 to 38%, most for a charged vacancy that had held the wall partway through a step. So barriers, and such bindings, hold only for the cell that is named. Other walls of fluorites, and the niobates, hadn't been compared so. In 16 cases VASP's bindings on the same structures differed by 4% on average. Three times as many shaken copies changed none of 15 defects in AlN, HfO₂ and PbTiO₃ by over 1 meV, but shakes can miss a lower form altogether. Only fluorites can have had such starts, and the method says if they did. ", "series": ["The 180° wall on (21-30), an IDB* with a kink every 2½ cells, whose step moves those kinks, in GaN, on its own relaxed lattice, with a defect at (0.333, 0.667, 0) and (−0.333, 0.333, 0) of the non-polar parent's cell, in a supercell of 216 sites, changing the defect"], "lab_check": "No measured barrier or binding energy was found, nor any directly measured wall energy, so those are unchecked. The main method met five of six marks on walls' structure and gap, which were set beforehand. At GaN's (10-10) wall one domain's Ga layers lie 7.5 pm along c from the other's N layers, against a measured 8 ± 1 (7% less), and the wall expands by 4.7 pm, against 0 ± 4, which is the miss (1.7% of the planes' spacing; Labat et al., doi:10.1021/acsnano.5b03857). That plane is lower than (11-20), as is seen. The gap there is unchanged within 0.4%, where luminescence suggests a fall of 0.55% (arXiv:1607.04036). That met its mark only barely, so small changes of a gap shouldn't be trusted. In GaN with 31% Sc, the steps between facing columns are 2% larger for the metals, and 15% smaller for N, than those imaged in a film that its authors modelled at that share (arXiv:2312.08645).", "frame": "The wall lies in the xy plane, with the domain A above it and B below, and a step moves it upwards, so that B grows. From the non-polar parent, A's cations are shifted against its anions towards +x, and B's towards −x, and at a 90° wall both towards +z as well. A row is a line of atoms along x.", "meanings": "The binding energy is how far the lowest of the wall's places lies below the defect deep in the domain that it prefers. It's about zero or negative for a defect that repels the wall. The highest climb is the largest rise from any place to a later one as the wall passes, where steps beyond those calculated are taken to have the clean barrier.", "binding_energy_eV": {"r²SCAN+rVV10": 0.252, "r²SCAN": 0.243, "PBEsol": 0.239, "LDA": 0.258, "HSE06": 0.243}, "energy_deep_in_B_less_that_deep_in_A_eV": {"r²SCAN+rVV10": 0.0, "r²SCAN": 0.0, "PBEsol": 0.0, "LDA": 0.0, "HSE06": 0.0}, "clean_wall's_barrier_eV": {"r²SCAN+rVV10": 1.138, "r²SCAN": 1.135, "PBEsol": 1.095, "LDA": 1.146, "HSE06": 1.137}, "highest_climb_to_pass_the_defect_upwards_and_downwards_eV": {"r²SCAN+rVV10": [1.447, 1.415], "r²SCAN": [1.435, 1.403], "PBEsol": [1.392, 1.358], "LDA": [1.463, 1.427], "HSE06": [1.44, 1.407]}, "agreement": "The methods agree on the sign of the defect's binding energy to the wall, and span 7% of the largest value. The methods agree on the sign of the highest climb to pass the defect, in the harder direction, less the clean wall's barrier, and span 6% of the largest value.", "as_the_wall_passes": {"states": ["defect deep in A", "wall 3.6 Å below the pair's middle", "top of band 1", "wall 2.6 Å below the pair's middle", "top of band 2", "wall 1.6 Å below the pair's middle", "top of band 3", "wall 0.5 Å below the pair's middle", "top of band 4", "wall 0.5 Å above the pair's middle", "top of band 5", "wall 1.6 Å above the pair's middle", "top of band 6", "wall 2.6 Å above the pair's middle", "top of band 7", "wall 3.6 Å above the pair's middle", "defect deep in B"], "energies_eV": {"r²SCAN+rVV10": [0.0, 0.034, 1.163, 0.042, 1.097, -0.152, 0.754, -0.252, 0.845, -0.232, 0.818, -0.051, 1.181, 0.079, 1.195, 0.046, 0.0], "r²SCAN": [0.0, 0.034, 1.16, 0.042, 1.097, -0.149, 0.762, -0.243, 0.85, -0.223, 0.83, -0.042, 1.186, 0.08, 1.191, 0.047, 0.0], "PBEsol": [0.0, 0.031, 1.118, 0.038, 1.049, -0.146, 0.724, -0.239, 0.819, -0.217, 0.796, -0.043, 1.141, 0.08, 1.153, 0.047, 0.0], "LDA": [0.0, 0.032, 1.168, 0.039, 1.097, -0.15, 0.752, -0.258, 0.849, -0.236, 0.817, -0.055, 1.18, 0.083, 1.205, 0.05, 0.0], "HSE06": [0.0, 0.034, 1.164, 0.042, 1.106, -0.151, 0.77, -0.243, 0.853, -0.222, 0.838, -0.037, 1.197, 0.082, 1.196, 0.047, 0.0]}}, "in_r²SCAN+rVV10": {"clean_wall_energy_mJ_per_m2": 390, "single_domain": {"lattice_Å": {"a": 3.177, "c": 5.174}, "change_of_polarisation_as_the_wall_passes_by_Berry_phases_µC_per_cm2": 268.4}, "deep_in_A": {"Mg in place of Ga": {"distances_to_the_nearest_counter_ions_Å": [2.01, 2.02, 2.03, 2.05, 3.18], "Bader_charge": 1.7}, "O in place of N": {"distances_to_the_nearest_counter_ions_Å": [1.97, 1.98, 2.0, 2.05, 3.29], "Bader_charge": -1.42}, "from_the_first_part_to_the_second_Å": [-0.65, -0.62, -1.84], "furthest_move_of_a_host_atom": "N, by 0.09 Å"}, "deep_in_B": {"Mg in place of Ga": {"distances_to_the_nearest_counter_ions_Å": [2.01, 2.02, 2.03, 2.05, 3.18], "Bader_charge": 1.7}, "O in place of N": {"distances_to_the_nearest_counter_ions_Å": [1.97, 1.98, 2.0, 2.05, 3.29], "Bader_charge": -1.42}, "from_the_first_part_to_the_second_Å": [0.65, -0.63, -1.84], "furthest_move_of_a_host_atom": "N, by 0.09 Å"}, "at_the_lowest_of_the_wall's_places": {"Mg in place of Ga": {"distances_to_the_nearest_counter_ions_Å": [2.0, 2.0, 2.04, 2.07, 3.15], "Bader_charge": 1.7}, "O in place of N": {"distances_to_the_nearest_counter_ions_Å": [1.92, 1.94, 2.04, 2.06, 3.23], "Bader_charge": -1.42}, "from_the_first_part_to_the_second_Å": [0.0, -0.63, -1.94], "furthest_move_of_a_host_atom": "Ga, by 0.11 Å"}}, "from_the_last_filled_level_to_the_first_empty_one_on_the_k-mesh_deep_in_A_deep_in_B_and_at_the_lowest_place_eV": {"r²SCAN+rVV10": [3.25, 3.24, 3.28], "HSE06": [4.07, 4.07, 4.11], "with_the_walls_and_no_defect": {"r²SCAN+rVV10": 3.39, "HSE06": 4.23}}, "structure_in_r²SCAN+rVV10": {"about": "The atoms within 3.9 Å of the first-named part of the defect at the lowest of the wall's places, in Å from it.", "atoms": ["Mg 0.000 0.000 0.000", "N -0.614 -1.266 1.418", "N -0.616 1.874 0.319", "O -0.005 -0.628 -1.944", "N 2.066 -0.012 -0.037", "Ga 2.052 -0.609 -1.809", "Ga -2.520 1.808 0.320", "Ga -2.521 -1.217 1.378", "Ga 0.046 2.391 2.047", "N -3.148 0.006 0.005", "Ga 0.043 -0.625 3.095", "Ga 0.050 -3.002 1.044", "Ga 0.039 3.025 -1.019", "Ga 2.639 1.774 0.306", "Ga 2.635 -1.207 1.346", "Ga -0.639 -2.421 -2.223", "Ga -0.668 0.637 -3.258", "N -0.587 1.185 3.441", "N -0.556 -3.584 -0.711", "N 2.002 2.387 2.044", "N 2.000 -0.614 3.089", "N -0.025 2.383 -2.880", "N 1.998 -3.012 1.019", "Ga -3.234 -0.614 -1.825", "N 2.017 2.998 -1.056"]}, "run_times": ["r²SCAN+rVV10 relaxation of the unit cell in our DFT code, with starts or steps proposed by the learned potential PET-MAD, and its Berry phases (4 atoms): 25 s on 8 vCPUs (AMD EPYC).", "r²SCAN+rVV10 relaxations and elastic bands of a clean wall in our DFT code, with starts or steps proposed by the learned potential PET-MAD (108 atoms): 1,706 s on 8 vCPUs (AMD EPYC).", "r²SCAN+rVV10 single points in our DFT code, with a search for lower electronic states (108 atoms): 219 s on 8 vCPUs (AMD EPYC).", "r²SCAN+rVV10 relaxations and elastic bands of the clean wall in the defect's cell, in our DFT code, with starts or steps proposed by the learned potential PET-MAD (216 atoms): 3,558 s on 32 vCPUs (AMD EPYC).", "r²SCAN+rVV10 relaxations of the defect with the wall at one place, in our DFT code, with starts or steps proposed by the learned potential PET-MAD, 10 runs (216 atoms): 187 to 372 s each on 16 vCPUs (AMD EPYC, Intel Xeon).", "r²SCAN+rVV10 relaxations in our DFT code, where the defect's forms at the wall's places differed, from each other's: 6 s on 16 vCPUs (AMD EPYC).", "r²SCAN+rVV10 elastic bands of one step of the wall, in our DFT code, with starts or steps proposed by the learned potential PET-MAD, 7 runs (216 atoms): 1,597 to 6,720 s each on 16 vCPUs (Intel Xeon).", "r²SCAN+rVV10 single points in our DFT code, with a search for lower electronic states, 2 runs (216 atoms): 608 to 1,612 s each on 16 vCPUs (AMD EPYC).", "r²SCAN relaxation of the unit cell in our DFT code, with starts or steps proposed by the learned potential PET-MAD, and its Berry phases (4 atoms): 25 s on 8 vCPUs (AMD EPYC).", "r²SCAN single points in our DFT code, with a search for lower electronic states, 2 runs (216 atoms): 405 to 1,330 s each on 16 vCPUs (AMD EPYC).", "PBEsol relaxation of the unit cell in our DFT code, with starts or steps proposed by the learned potential PET-MAD, and its Berry phases (4 atoms): 22 s on 8 vCPUs (AMD EPYC).", "PBEsol single points in our DFT code, with a search for lower electronic states, 2 runs (216 atoms): 394 to 898 s each on 16 vCPUs (AMD EPYC).", "LDA relaxation of the unit cell in our DFT code, with starts or steps proposed by the learned potential PET-MAD, and its Berry phases (4 atoms): 28 s on 8 vCPUs (AMD EPYC).", "LDA single points in our DFT code, with a search for lower electronic states, 2 runs (216 atoms): 319 to 2,650 s each on 16 vCPUs (AMD EPYC, Intel Xeon).", "HSE06 relaxation of the unit cell in our DFT code, with starts or steps proposed by the learned potential PET-MAD (4 atoms): 28 s on 8 vCPUs (AMD EPYC).", "HSE06 single points in our DFT code, with a search for lower electronic states (216 atoms): 190 s on one H200.", "HSE06 single points in our DFT code, with a search for lower electronic states (216 atoms): 430 s on one H100."]}